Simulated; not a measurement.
{"formula": "ZnAl2Se4", "space_group": "I-4", "property": "point defect", "of": {"defect": "N on Se's site"}, "method": {"name": "r²SCAN supercell at one k-point, searched from several starting structures in PBEsol, corrected for its size, and set against HSE06's band edges", "program": "VASP 6.6.1, with our DFT code for the band edges and the permittivity, and pydefect 0.10.1 for the correction", "known_error": "Twenty-four acceptors' levels were 0.26 eV from measured ones on average, and mostly too deep; formation energies were 0.5 eV off for Schottky and Frenkel pairs, nearly all in halides, and a like calculation of neutral oxygen vacancies was 0.8 eV off."}, "notes": ["Charges from +1 to −1 were calculated, in a supercell of 56 atoms whose images lie 11.1 Å apart. There, at one mean-value k-point, away from Γ, VASP relaxed twelve defect structures with PBEsol, and then, with r²SCAN, the best at each charge that the defect held. A relaxation stops, often at its first step in the second functional, once it is predicted to gain under 4 meV more in the first or 8 meV in the second, and that gain is counted. One that runs out of steps may have up to 50 meV left. The size correction (after Kumagai and Oba) uses a static permittivity of 8.3 to 8.4 by axis.", "N₂ is taken as no richer than at 1000 K and 1 bar, and all else is at 0 K.", "The remaining notes are on the crystal's structure and ground state.", "The gap in r²SCAN is typically 20 to 30% too narrow, by our tests."], "caution": "The crystal's structure or ground state is in some doubt; see the notes after the results.", "structure": {"cell": {"a": 5.571, "c": 10.909}, "sites": [["Zn", "2a", 0, 0, 0], ["Al", "2b", 0, 0, 0.5], ["Al", "2c", 0, 0.5, 0.25], ["Se", "8g", 0.2385, 0.2511, 0.6313]], "relaxed_in": "r²SCAN", "starting_structure": "a measured one from the Crystallography Open Database"}, "values": {"host_band_gap_eV": 3.3, "stable_charges": [1, 0, -1], "transition_levels": [{"charges": "+1/0", "above_valence_band_eV": 0.07, "below_conduction_band_eV": 3.23}, {"charges": "0/-1", "above_valence_band_eV": 0.85, "below_conduction_band_eV": 2.45}], "formation_energy_with_fermi_level_at_valence_band_top_eV": {"+1": 2.78, "0": 2.85, "-1": 3.71}, "formation_energy_with_fermi_level_in_mid_gap_eV": 2.06, "growth_for_these_energies": {"favours_the_defect": "most", "chemical_potentials_from_elements_at_0_K_eV": {"N": -1.03, "Se": -0.26}, "in_equilibrium_with": ["N₂ gas at 1000 K and 1 bar", "solid ZnSe from the Materials Project", "solid AlN from the Materials Project"]}, "unpaired_electrons": {"+1": 0, "0": 1, "-1": 0}, "capture_of_a_carrier": {"charge_before": 0, "captures": "electron", "zero_phonon_line_eV": 2.44, "relaxation_energy_eV": 0.52, "mean_phonon_energy_meV": 45, "huang_rhys_factor": 11.5, "classical_barrier_to_nonradiative_capture_eV": 1.77, "emission_peak_if_radiative_eV": 1.92, "emission_width_at_300_K_eV": 0.43}}, "ground_state": {"method": "r²SCAN", "program": "our DFT code", "energy_above_hull_meV_per_atom": 0, "magnetic_order": "none"}, "notes_on_the_results": {"notes": ["Aligned by the mean electrostatic potential, HSE06's valence-band top lies 0.33 eV below r²SCAN's, and its conduction-band bottom 0.10 eV above r²SCAN's, whose gap is 2.87 eV with the supercell's settings. Unless it is said below, a deep level stays put while those edges move, so its depth changes by that edge's shift.", "At a charge of −1, it has 2 Al at 1.80 Å and 1 Zn at 1.94 Å, where Se had 2 Al at 2.40 Å and 1 Zn at 2.47 Å, and lies 0.5 Å off the site. At a charge of 0, with one unpaired electron and 68% of the atoms' spin on one N, it has 2 Al at 1.88 Å and 1 Zn at 2.02 Å, where Se had 2 Al at 2.40 Å and 1 Zn at 2.47 Å, and lies 0.6 Å off the site. At a charge of +1, it has 2 Al at 1.93 to 1.98 Å, 1 Se at 2.01 Å and 1 Zn at 2.20 Å, where Se had 2 Al at 2.40 Å and 1 Zn at 2.47 Å, and lies 1.2 Å off the site, and one Se atom has moved 1.0 Å towards the defect's site.", "At a charge of 0 the defect can capture an electron from the conduction-band bottom, which frees 2.44 eV. The atoms then move, by 2.6 amu^½ Å in mass-weighted distance, and give 0.52 eV to phonons, so the emission peaks at 1.92 eV. Of that relaxation, 0.11 eV is the correction for the cell's size, mostly for the ions' polarisation beyond it. The motion and its forces are only those within the cell. By the forces that set off that motion, the phonons' mean energy is 45 meV, and so the Huang–Rhys factor is 12. That makes the band 0.36 eV wide at half its height in the cold, and 0.43 eV at 300 K. The two states' parabolas cross 1.8 eV up, which is the classical barrier to capture without light. Any error in HSE06's gap passes into these energies. Stiff modes rule the phonons' mean energy, so the Huang–Rhys factor is a lower bound. In our tests in GaN, this method's emission peaks were 0.15 to 0.9 eV too low.", "The level (+1/0) lies inside r²SCAN's own valence band, and would leave the gap if it moved with that edge to HSE06's. The level (+1/0) lies so near the valence-band top that the charge +1 may not be stable. By this method, the last hole at a charge of +1 is bound hardly more deeply, if at all, than one that traps itself in the perfect crystal, which gains 0.16 eV with its self-interaction avoided. So it may belong or pass to the host, and that charge may not be stable. Only the nearest neighbours are listed, so longer bonds may be left out. HSE06 often makes so wide a gap too narrow, by a few tenths of an eV or, in the widest, by over 2 eV, so levels may lie further from one edge or both than is given, and one just inside the true gap may be missed. The edges' error also passes into the formation energies of charged states, and of those with a shallow or localised carrier.", "The remaining notes are on the crystal's structure and ground state.", "Only estimates put some other structures of this formula higher, so one may still be lower. They rest partly on a stored DFT result in our DFT code's r²SCAN+rVV10, shifted by a fit to the scale of our DFT code's r²SCAN, and partly on a structure that a learned potential relaxed, and DFT didn't."]}, "run_times": {"this_property": ["Our DFT code, r²SCAN single point (7 atoms, 4×4×4 k-mesh): 7 s on 4 vCPUs (Intel Xeon 6975P-C).", "Our DFT code, HSE06 single point with band energies (7 atoms, 4×4×4 k-mesh, bands at 2 k-points): 39 s on 16 vCPUs (Intel Xeon).", "Our DFT code, r²SCAN single point with band energies (7 atoms, 128 k-points, bands at 4 k-points): 8 s on 4 vCPUs (Intel Xeon 6975P-C).", "Our DFT code, r²SCAN DFPT Γ-point phonons, permittivity and Born charges with their ground state (7 atoms, 5×5×5 k-mesh, further k-points of its own for the field's response): 28 s on 16 vCPUs (AMD EPYC).", "pydefect, finite-size charge corrections, 13 runs: 1 to 3 s each on 4 vCPUs (AMD EPYC), summing to 27 s.", "Its runs, timed or not, include those on the perfect crystal, and any on an element, but not those behind its hull of competing phases."]}}